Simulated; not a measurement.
{"formula": "Nb5Si3", "space_group": "I4/mcm", "property": "a structure, formation energy and energy above competing phases from up to four learned potentials", "method": {"name": "a look by learned potentials, starting from the crystal as relaxed in r²SCAN", "program": "UPET 0.3.1; MACE 0.3.16; ASE 3.30", "run_in": "the learned potential PET-MAD", "as_run": ["Learned potentials relaxed the crystal again, with its symmetry kept, so the structure and all values here come from their relaxations and not from DFT's. They give no moments and no gap. This is PET-MAD's structure."], "in_general": "Up to four learned potentials, and not DFT, relax the crystal, its elements and its likeliest competing phases: PET-MAD 1.6 and PET-OMATPES, which learned r²SCAN, and PET-OMat and MACE-MPA-0, which learned PBE. The first that suits it gives the values. None has dispersion or tells magnetic orders apart. For nine in ten dense, nonmagnetic crystals, volume was within 1% of r²SCAN's, and energy above competing phases within 25 meV per atom. ASE relaxes each structure, and our own scripts compare their energies. A gas is taken as a solid, with a fixed correction to r²SCAN's gas in the potentials that learned that functional."}, "notes": ["potential | learned from | space group | volume (Å³ per atom) | formation energy (eV per atom) | height above the lowest mixture (meV per atom) | height above the formula's lowest other listed structure (meV per atom)", "Fixed settings of the potentials' relaxations of a crystal and its competing phases, unless a run says otherwise: BFGS moves the atoms and the cell together, in steps of up to 0.15 Å, until the forces are under 0.003 eV/Å or ten energies in a row lie within 0.04 meV per atom. It stops after 300 steps, or fewer in a cell of over 20 atoms, and has then settled only if its energy moved by under 2 meV per atom in the last fifth of those steps."], "values": {"volume_in_a_learned_potential_at_its_own_relaxed_structure_in_Å³_per_atom": 16.14, "formation_energy_in_a_learned_potential_at_its_own_relaxed_structures_in_eV_per_atom": -0.745, "energy_above_competing_phases_in_a_learned_potential_at_its_own_relaxed_structures_in_meV_per_atom": -52}, "structure": {"cell": {"a": 6.586, "c": 11.882}, "sites": [["Nb", "4c", 0, 0, 0], ["Nb", "16l", 0.1665, 0.6665, 0.1487], ["Si", "4a", 0, 0, 0.25], ["Si", "8h", 0.3713, 0.8713, 0]], "relaxed_in": "r²SCAN", "starting_structure": "a measured one from the Crystallography Open Database"}, "notes_on_the_results": {"notes": ["Learned potentials relaxed the crystal again, with its symmetry kept, so the structure and all values here come from their relaxations and not from DFT's. They give no moments and no gap. This is PET-MAD's structure.", "Relaxed Nb₅Si₃: space group I4/mcm, 16 atoms in the primitive cell, 16.14 Å³ per atom, 7.06 g/cm³", "{\"group\": \"I4/mcm\", \"cell\": {\"a\": 6.577, \"c\": 11.94}, \"sites\": [[\"Nb\", \"4c\", 0, 0, 0], [\"Nb\", \"16l\", 0.1666, 0.6666, 0.1487], [\"Si\", \"4a\", 0, 0, 0.25], [\"Si\", \"8h\", 0.3717, 0.8717, 0]]}", "Neighbours: Nb1 has 6 Si (4 at 2.59 and 2 at 2.99 Å) and 8 Nb at 3.03 Å. Nb2 has 5 Si (1 at 2.61, 2 at 2.64 and 2 at 2.73 Å) and 11 Nb at 2.87 to 3.55 Å. Si1 has 10 Nb (8 at 2.73 and 2 at 2.99 Å). Si2 has 1 Si at 2.39 Å and 8 Nb (2 at 2.59, 2 at 2.61 and 4 at 2.64 Å).", "PET-MAD | r²SCAN | I4/mcm | 16.14 | −0.745 | −52 | −50", "PET-OMATPES | r²SCAN | I4/mcm | 16.24 | −0.711 | −46 | −43", "PET-OMat | PBE | I4/mcm | 16.30 | −0.670 | −40 | −33", "MACE-MPA-0 | PBE | I4/mcm | 16.13 | −0.698 | −29 | −37", "Each potential's energies are on its own scale. It relaxed the elements too, and the listed phases that were likeliest to compete: 2 compounds of other formulas and one other structure of this formula. In PET-MAD the energy above these competing phases is −52 meV per atom, which is the height above the mixture.", "In each potential, the lowest mixture is 62% Nb₃Si₂ (from the Materials Project, space group P4/mbm) and 38% Nb₂Si (structure by analogy, space group I4/mcm), by atoms. In each potential, the formula's lowest other listed structure is Nb₅Si₃ (from the Materials Project, space group I4/mcm).", "Relaxing the crystal took 8 steps in PET-MAD, 9 steps in PET-OMATPES (from PET-MAD's result), 8 steps in PET-OMat and 6 steps in MACE-MPA-0."]}, "run_times": {"this_calculation": ["The learned potentials MACE-MPA-0, PET-MAD, PET-OMat and PET-OMATPES, relaxation in each, 8 runs: from 22 s (1 atom) to 38 s (16 atoms) on 4 vCPUs (AMD EPYC), summing to 3.9 min."]}}